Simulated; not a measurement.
{"formula": "KTlTaBr6", "space_group": "P-31c", "property": "magnetic ground state among collinear orders", "method": {"name": "r²SCAN+rVV10", "program": "dft", "known_error": "On insulators without a U in our tests, it told rightly whether a magnet has a net moment or is an antiferromagnet in 124 of 135, missed measured ordered moments by 0.4 μB on average, and gave an order to 9 of 22 that really have none. Its competing phases and elements may have used any of our builds. Put on one zero, their energies agreed within 0.13 meV per atom in nine of ten, but about one magnetic run in fifty ended in another state."}, "notes": ["The moments are spins alone, and a site's is that within a sphere whose radius is about 0.4 of its atom's shortest bond. That holds only a third to three quarters of a 4d or 5d ion's spin.", "The values with spin–orbit coupling rest on a further run, with no atom moved and the spins started along c. All the others leave it out.", "Without a U, the gap in r²SCAN+rVV10 of a compound with moments on an open d shell can be several times too narrow.", "The magnetic orders were compared without spin–orbit coupling, which is strong on Ta, and can change which is lowest."], "caution": "Some of these results are doubtful; see the notes after them.", "values": {"magnetic_order": "ferromagnetic", "kind_of_order_is_decided_in_this_method": true, "net_moment_μB_per_formula_unit": 1.0, "magnetisation_T": 0.037, "site_moments_μB": {"Ta": 0.62}, "with_spin_orbit": {"sizes_of_spin_moments_μB": {"Ta": 0.6}, "net_spin_moment_μB_per_formula_unit": 0.97}, "without_it_on_the_same_k_points": {"sizes_of_spin_moments_μB": {"Ta": 0.62}, "net_spin_moment_μB_per_formula_unit": 1.0}, "list_of_orders_from_another_structure_or_filling": [{"order": "parallel spins", "energy_meV_per_magnetic_atom": 0}, {"order": "spins opposed in all of the Ta–Ta pairs at 7.50 Å and all at 7.53 Å", "energy_meV_per_magnetic_atom": 1.4}, {"order": "spins opposed in none of the Ta–Ta pairs at 7.50 Å and all at 7.53 Å", "energy_meV_per_magnetic_atom": 2.9}, {"order": "spins opposed in half of the Ta–Ta pairs at 7.50 Å and half at 7.53 Å", "energy_meV_per_magnetic_atom": 3.2}]}, "structure": {"cell": {"a": 7.798, "c": 12.014}, "sites": [["K", "2b", 0, 0, 0], ["Tl", "2c", "1/3", "2/3", 0.25], ["Ta", "2d", "2/3", "1/3", 0.25], ["Br", "12i", 0.0661, 0.3972, 0.6258]], "relaxed_in": "r²SCAN+rVV10", "starting_structure": "a calculated one from the Alexandria database"}, "ground_state": {"method": "r²SCAN+rVV10", "program": "dft", "energy_above_hull_meV_per_atom": 77}, "notes_on_the_results": {"notes": ["By their coarse meshes of k-points, the list's energies can be several meV off.", "The runs in the list of orders had another structure, spin state or filling of the orbitals than the ground state, so their energies don't measure the coupling of its spins.", "This is the lowest state found from 14 collinear starts. The list's distances and energies, per Ta, are from rougher runs with fewer k-points, on one structure close to the final one. With the two compared states relaxed and with the full k-points, the best other state lies 1.5 meV per Ta higher. The list leaves out further states, from +3.3 up.", "Parallel spins gain 90 meV per Ta on leaving the crystal's symmetry, under which the electrons share a degenerate level's orbitals equally. That comes from filling some of those orbitals rather than others, together with the distortion, and mostly from the filling if the atoms hardly move.", "A distortion to a lower symmetry strains the crystal by up to 0.4% and shifts atoms by up to 0.06 Å, which is averaged out in the structure that is given. Before that averaging, Ta has 6 Br (2 at 2.56, 2 at 2.57 and 2 at 2.59 Å)."]}}